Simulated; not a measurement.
{"formula": "Zr6VIr5", "space_group": "Cmmm", "property": "electric field gradients and quadrupole couplings", "method": {"name": "r²SCAN", "program": "dft", "known_error": "In our tests on 74 crystals, none a known magnet or with a U, 83 quadrupole couplings lay typically 10% from the measured ones, but small ones can be far off, and in four salts with nearly degenerate d orbitals Fe's Mössbauer splittings were mostly 1.6 to 3 times too large."}, "notes": ["Spin–orbit coupling is left out, which can move the gradients at and beside Ir. In our tests it moved some heavy elements' by next to nothing, and Bi's in Bi₂Se₃ by over half.", "The gradients are those of the magnetic state, whose order, uneven filling of the orbitals or slight distortion can give a site a gradient or an asymmetry that the structure's symmetry forbids. An NQR line leaves out the hyperfine field of that order, which would split it."], "caution": "Some of these results are doubtful; see the notes after them.", "values": {"sites": null}, "structure": {"cell": {"a": 4.601, "b": 13.806, "c": 6.702}, "sites": [["Zr", "4k", 0, 0, 0.2489], ["Zr", "8n", 0, 0.3338, 0.2497], ["V", "2b", 0.5, 0, 0], ["Ir", "2c", 0.5, 0, 0.5], ["Ir", "4i", 0, 0.1663, 0], ["Ir", "4j", 0, 0.1686, 0.5]], "relaxed_in": "r²SCAN", "starting_structure": "a guess, made by putting other elements into a known structure and scaling its cell"}, "ground_state": {"method": "r²SCAN", "program": "dft", "energy_above_hull_meV_per_atom": 105, "magnetic_order": "antiferromagnetic"}, "notes_on_the_results": {"notes": ["The gradients are for atoms at rest. Vzz is the tensor's principal value of largest size, in 10²¹ V/m², and η its asymmetry. C_Q is the size of eQVzz/h, for ¹⁹¹Ir, which has spin 3/2 and Q = +816 mb (Stone, IAEA, INDC(NDS)-0833, 2021). A site's number counts its element's sites in the structure's order. None is given as a value, since a gradient at Ir didn't settle.", "At Ir1, Vzz = −18.5 along c and η = 0.07, so ¹⁹¹Ir has C_Q = 365 MHz and its NQR line at 183 MHz.", "At Ir2, Vzz = +11.9 along c and η = 0.02, so ¹⁹¹Ir has C_Q = 235 MHz and its NQR line at 117 MHz.", "The gradient at Ir3 didn't settle, since its Vzz of about +2.63 changes by 0.81 on a coarser mesh of k-points.", "By Löwdin's projections, Ir1's d orbitals hold 8.00 electrons, and dxy + dx²−y² − (dxz + dyz)/2 − dz² is +0.07, with z along the axis of Vzz; Ir2's d orbitals hold 7.98 electrons, and dxy + dx²−y² − (dxz + dyz)/2 − dz² is −0.11, with z along the axis of Vzz. These counts move charge from anions to cations, so they compare only between sites with like neighbours, and to about 0.03 electron. A positive imbalance makes Vzz more positive, but uneven p orbitals, which aren't counted, often outweigh it.", "Vzz at other sites: Zr1 +0.23 (with η = 0.88, so of unsure sign), Zr2 −1.89, V +1.10. Vzz at Zr1 is unsure, since it changes much with the k-points.", "At another element's site that isn't called unsure, a coarser mesh of k-points may change the gradient by up to a quarter, or by 0.04 × 10²¹ V/m² where it is small.", "The remaining notes are on the crystal's structure and ground state.", "DFT often gives a metal weak moments that the real one lacks, so this one's may not be real."]}, "run_times": {"this_property": ["r²SCAN single point with electric field gradients, 3 runs (24 atoms, 448 k-points, spin-polarised, 800 eV cutoff): 11 to 12 min each on 32 vCPUs (Intel Xeon), summing to 34 min.", "r²SCAN single point with electric field gradients, 3 runs (24 atoms, 216 k-points, spin-polarised, 800 eV cutoff): 9.5 to 19 min each on 16 vCPUs (Intel Xeon), summing to 39 min.", "r²SCAN single point (24 atoms, 216 k-points, spin-polarised): 1.8 min on 16 vCPUs (Intel Xeon).", "Together these used 29 vCPU-hours."]}}